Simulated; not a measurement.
{"formula": "V2ReSi", "space_group": "Ama2", "property": "relaxed structure and formation energy", "method": {"name": "r²SCAN", "program": "our DFT code", "known_error": "On alloys and other crystals with few anions or none in our tests, it missed measured formation enthalpies by 0.05 eV per atom and volumes by 1.5% on average. Its competing phases and elements may have used any of our builds. Put on one zero, their energies agreed within 0.13 meV per atom in nine of ten, but about one magnetic run in fifty ended in another state."}, "notes": ["A learned potential took the relaxation's first steps, and DFT finished it. No distortion of lower symmetry was looked for, except any that an order of spins or orbitals brings, so the crystal may be unstable against one.", "The values with spin–orbit coupling rest on a further run, with no atom moved. All the others leave it out. In our tests on six compounds, our DFT code and VASP differed by 0.01 eV per atom on average in the coupling's effect on the formation energy.", "The hull is built from a list of measured and predicted phases of these elements, in the same method. Most of those were relaxed by a learned potential and then loosely by DFT, which in a few left the potential's cell as it was.", "In our tests the cohesive energies of 22 transition metals missed by 0.4 eV per atom on average, and a compound carries its elements' errors in proportion.", "The states at the Fermi level are averaged over about 0.1 eV.", "A label such as V1 counts that element's sites, in the structure's order.", "The formation energy is relative to bcc V, hcp Re and diamond Si.", "Our list of phases has no other structure of this formula, so none was compared."], "values": {"formation_energy_eV_per_atom": -0.59, "energy_above_hull_meV_per_atom": 0, "cohesive_energy_eV_per_atom": 5.98, "band_gap_eV": 0.0, "states_at_fermi_level_per_eV_per_atom": 0.5, "unenhanced_sommerfeld_coefficient_mJ_per_K2_per_mol_of_atoms": 1.19, "density_g_per_cm3": 10.1, "volume_Å3_per_atom": 13.0, "magnetic_order": "none", "formation_energy_with_spin_orbit_eV_per_atom": -0.574, "band_gap_with_spin_orbit_eV": 0.0, "states_at_fermi_level_with_spin_orbit_per_eV_per_atom": 0.51, "dimensions_of_bonding": 3, "is_polar": true, "nearest_neighbours_Å": {"V–V": 2.32, "V–Re": 2.36, "V–Si": 2.59}, "neighbours": {"V1": "6 V (2 at 2.32 and 4 at 2.89 Å, the nearest two 180° apart), 4 Si (2 at 2.61 and 2 at 2.66 Å) and 4 Re at 2.89 Å", "V2": "4 Re (1 at 2.36, 1 at 2.37 and 2 at 2.86 Å), 4 Si (2 at 2.59, 1 at 2.61 and 1 at 2.65 Å) and 6 V (2 at 2.86 and 4 at 2.89 Å)", "Re": "8 V (2 at 2.36 to 2.37 and 6 at 2.86 to 2.89 Å), 4 Si (2 at 2.61, 1 at 2.63 and 1 at 2.70 Å) and 2 Re at 2.87 Å", "Si": "8 V at 2.59 to 2.66 Å and 4 Re (2 at 2.61, 1 at 2.63 and 1 at 2.70 Å) [icosahedron]"}, "lowest_mixture_of_other_formulas": [{"formula": "V5ReSi2", "space_group": "P-4m2", "share_of_atoms": 0.6, "formation_energy_eV_per_atom": -0.593, "structure_is_by_analogy": true}, {"formula": "VRe2Si2", "space_group": "I4/mmm", "share_of_atoms": 0.25, "formation_energy_eV_per_atom": -0.449, "structure_is_from": "our own calculations"}, {"formula": "VRe", "space_group": "Pm-3m", "share_of_atoms": 0.15, "formation_energy_eV_per_atom": -0.438, "structure_is_by_analogy": true}], "energy_above_that_mixture_meV_per_atom": -56}, "structure": {"cell": {"a": 4.639, "b": 6.704, "c": 6.688}, "sites": [["V", "4a", 0, 0, 0], ["V", "4b", 0.25, 0.1248, 0.3757], ["Re", "4b", 0.25, 0.3736, 0.1259], ["Si", "4b", 0.25, 0.2561, 0.7501]], "relaxed_in": "r²SCAN", "before_relaxation": {"source": "a guess, made by putting other elements into another crystal's structure, and relaxing or resizing it with learned potentials", "space_group": "Ama2", "cell": {"a": 4.651, "b": 6.712, "c": 6.691}, "sites": [["V", "4a", 0, 0, 0], ["V", "4b", 0.25, 0.125, 0.3784], ["Re", "4b", 0.25, 0.3733, 0.1283], ["Si", "4b", 0.25, 0.2568, 0.7511]]}}, "notes_on_the_results": {"notes": ["The relaxed crystal is itself among the listed phases, one built by analogy with a form of V₂FeSi.", "No lower state came from starting with parallel or opposed spins."]}, "run_times": {"relaxation_and_ground_state": ["The learned potential PET-OMat, first guess at the structure, which DFT may not use (8 atoms): 8 s on 4 vCPUs (AMD EPYC).", "Our DFT code, r²SCAN single point, 8 runs (8 atoms): from 9 s (360 k-points, light settings) to 31 s (864 k-points) on 4 vCPUs (Intel Xeon), summing to 2.9 min.", "Our DFT code, r²SCAN single point, 4 runs (spin-polarised, light settings): from 15 s (8 atoms, 320 k-points) to 58 s (16 atoms, 180 k-points) on 16 vCPUs (Intel Xeon), summing to 1.9 min.", "Our DFT code, r²SCAN relaxation (8 atoms, 360 k-points, 5 steps): 10 s on 16 vCPUs (Intel Xeon).", "Our DFT code, r²SCAN single point with band energies (8 atoms, 420 k-points, bands at 329 k-points): 16 s on 16 vCPUs (Intel Xeon).", "Our DFT code, r²SCAN single point with density of states (8 atoms, 216 k-points, 1,728-point k-mesh for the density of states): 10 s on 16 vCPUs (Intel Xeon).", "Our DFT code, r²SCAN+SOC single point with density of states (8 atoms, 216 k-points, 1,728-point k-mesh for the density of states): 29 s on 16 vCPUs (Intel Xeon).", "Together these used 60 vCPU-minutes."]}}